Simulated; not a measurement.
{"formula": "PtCu15Au4", "space_group": "P4/mmm", "property": "Mössbauer parameters", "of": {"nucleus": "197Au"}, "method": {"name": "r²SCAN", "program": "dft", "known_error": "In our tests on ten salts, and no alloy, its splittings missed the measured ones by 0.4 mm/s on average, and by as much where they were small."}, "notes": ["The parameters are for atoms at rest. They are calculated with harder PAW data than usual. Velocities are for the γ ray of 77.3 keV. The splitting has the sign of eQVzz, for the ground level's tabulated quadrupole moment Q of +547 mb (Stone, IAEA, INDC(NDS)-0833, 2021). A site's number counts its element's sites in the structure's order.", "Spin–orbit coupling is left out, which can move the gradients at and beside Pt and Au. In our tests it moved some heavy elements' by next to nothing, and Bi's in Bi₂Se₃ by over half.", "The line was fitted to shifts from −1.47 to +2.45 mm/s, so one outside that range may be further off."], "caution": "Some of these results are doubtful; see the notes after them.", "values": {"sites": {"Au1": {"isomer_shift_mm_per_s": null}, "Au2": {"isomer_shift_mm_per_s": null}}}, "structure": {"cell": {"a": 3.729, "c": 18.551}, "sites": [["Pt", "1a", 0, 0, 0], ["Cu", "1c", 0.5, 0.5, 0], ["Cu", "2e", 0, 0.5, 0.5], ["Cu", "2h", 0.5, 0.5, 0.1977], ["Cu", "2h", 0.5, 0.5, 0.3992], ["Cu", "4i", 0, 0.5, 0.0971], ["Cu", "4i", 0, 0.5, 0.2985], ["Au", "2g", 0, 0, 0.1979], ["Au", "2g", 0, 0, 0.3993]], "relaxed_in": "r²SCAN", "starting_structure": "a calculated one from the Alexandria database"}, "ground_state": {"method": "r²SCAN", "program": "dft", "energy_above_hull_meV_per_atom": 1, "magnetic_order": "none"}, "notes_on_the_results": {"notes": ["At Au1 the isomer shift comes out as +2.62 mm/s.", "At Au1 the calculation gives a quadrupole splitting of +0.01 mm/s, from Vzz = +0.057 along c and η = 0 (a coarser mesh of k-points changes it by 0.02 mm/s), with Vzz in 10²¹ V/m². The mesh changes the quadrupole splitting by more than its size, so it isn't given as a value.", "At Au2 the isomer shift comes out as +2.70 mm/s.", "At Au2 the calculation gives a quadrupole splitting of −0.02 mm/s, from Vzz = −0.23 along c and η = 0 (a coarser mesh of k-points changes it by 0.03 mm/s), with Vzz in 10²¹ V/m². The mesh changes the quadrupole splitting by more than its size, so it isn't given as a value.", "By Löwdin's projections, Au1's d orbitals hold 9.73 electrons, and dxy + dx²−y² − (dxz + dyz)/2 − dz² is 0.00, with z along the axis of Vzz; Au2's d orbitals hold 9.73 electrons, and dxy + dx²−y² − (dxz + dyz)/2 − dz² is 0.00, with z along the axis of Vzz. These counts move charge from anions to cations, so they compare only between sites with like neighbours, and to about 0.03 electron. A positive imbalance makes Vzz more positive, but uneven p orbitals, which aren't counted, often outweigh it.", "The isomer shift is against a source in Pt, from the density at the nucleus by a straight line that is fitted to the measured shifts of 12 sites. It misses those by nearly a fifth of their range, so the shift isn't given as a value."]}, "run_times": {"this_property": ["r²SCAN single point with electric field gradients, 2 runs (20 atoms, 800 eV cutoff): 42 s (507 k-points) and 1.8 min (864 k-points) on 16 vCPUs.", "r²SCAN single point (20 atoms, 900 k-points): 30 s on 16 vCPUs (AMD EPYC).", "Together these used 48 vCPU-minutes."]}}